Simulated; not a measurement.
{"formula": "PtAg3", "space_group": "P4/mmm", "property": "electric field gradients and quadrupole couplings", "method": {"name": "r²SCAN", "program": "dft", "known_error": "These runs use's own PAW data, which differ from the ground state's."}, "notes": ["The gradients are for atoms at rest. Vzz is the tensor's principal value of largest size. A site's number counts its element's sites in the structure's order.", "Spin–orbit coupling is left out, which can move the gradients at and beside Pt. In our tests it moved some heavy elements' by next to nothing, and Bi's in Bi₂Se₃ by over half.", "We haven't compared a gradient at Pt with measurement, so the known error doesn't cover it."], "caution": "Some of these results are doubtful; see the notes after them.", "structure": {"cell": {"a": 2.841, "c": 8.241}, "sites": [["Pt", "1a", 0, 0, 0], ["Ag", "1b", 0, 0, 0.5], ["Ag", "2h", 0.5, 0.5, 0.2448]], "relaxed_in": "r²SCAN", "starting_structure": "a calculated one from the Alexandria database"}, "values": {"sites": {"Pt": {"Vzz_1e21_V_per_m2": 2.61, "asymmetry": 0.0, "Vzz_axis": "along c"}, "Ag1": {"Vzz_1e21_V_per_m2": 0.35, "asymmetry": 0.0}, "Ag2": {"Vzz_1e21_V_per_m2": -1.54, "asymmetry": 0.0}}}, "ground_state": {"method": "r²SCAN", "program": "dft", "energy_above_hull_meV_per_atom": 34, "magnetic_order": "none"}, "notes_on_the_results": {"notes": ["At Pt, a coarser mesh of k-points changes the gradient by 6%.", "By Löwdin's projections in the DFT code, Pt's d orbitals hold 9.23 electrons, and dxy + dx²−y² − (dxz + dyz)/2 − dz² is −0.12, with z along the axis of Vzz. These counts move charge from anions to cations, so they compare only between sites with like neighbours, and to about 0.03 electron. A positive imbalance makes Vzz more positive, but uneven p orbitals, which aren't counted, often outweigh it.", "The gradient at Pt is what is left of large parts that cancel.", "At Ag1 and Ag2, a coarser mesh of k-points may change the gradient by up to a quarter, or by 0.04 × 10²¹ V/m² where it is small.", "The remaining notes are on the crystal's structure and ground state.", "Another structure of this formula, one from the Materials Project in space group Pm-3m, lies 7 meV per atom below the crystal."]}, "run_times": {"this_property": ["r²SCAN single point with electric field gradients (4 atoms, 15,138 k-points): 54 s on 4 vCPUs (Intel Xeon).", "r²SCAN single point with electric field gradients on a coarser k-mesh as a check (4 atoms, 5,600 k-points): 24 s on 4 vCPUs (Intel Xeon).", "r²SCAN single point (4 atoms, 3,240 k-points): 31 s on 4 vCPUs (Intel Xeon).", "Together these used 7.3 vCPU-minutes."]}}